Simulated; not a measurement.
{"property": "adsorption energy", "adsorbate": "HCl", "adsorbate_name": "hydrogen chloride", "adsorbate_formula": "HCl", "surface": "bare IrO₂(110)", "series": ["Adsorption of the hydrides of Si, P, S and Cl on bare IrO₂(110), changing the element", "Adsorption of the hydrogen halides on bare IrO₂(110), changing the halogen", "Adsorption of HCl on the bare (110) faces of rutile oxides, changing the metal"], "definition": "The energy of the slab with one adsorbate, less those of the relaxed clean slab and the free adsorbate, so that a negative one means binding. It has no zero-point, thermal or spin–orbit term.", "method": "Plane-wave PAW DFT, with a dipole correction and Gaussian smearing of 0.2 eV, extrapolated to none. r²SCAN+rVV10 relaxed the slabs at a cutoff of 570 eV with a shifted 2×2 mesh, and their energies are single points with a Γ-centred 3×3 mesh. rev-vdW-DF2, vdW-DF2 and RPBE each relaxed the lowest structure and its references again, with no search of its own (so a looser form may be lower in it) and with the slab scaled to its own lattice, at 510 eV (570 for vdW-DF2). The free adsorbate is in a box, at Γ with 0.01 eV of smearing. The DFT code's cutoffs are the middle of a smooth edge, and its single points have its search for lower electronic states. The slab's runs have no spin.", "slab": "The slab was cut from the bulk crystal, with 3 trilayers. The lowest is held at the bulk's places. Its cell has 72 O and 36 Ir, and one adsorbate on one side, which is 0.83 per nm².", "search": "The learned potential PET-MAD with D3 and another learned potential proposed poses from 208 starts and 24 further moves. DFT took a few steps in 17 trials, and went on to relax 10. The search was for the whole molecule, and didn't look for its reactions, whose products may lie much lower. Starts were put in contact, so a barrier may lie between the gas and a structure here.", "known_errors": "Against 5 measured energies of small molecules on RuO₂, IrO₂ and TiN, r²SCAN+rVV10 failed our check. It missed them by 0.47 eV on average (41% of their mean), mostly binding too strongly. The other methods' errors in the energies were 31% in rev-vdW-DF2, 17% in vdW-DF2 and 36% in RPBE. None of those adsorbates split or took the slab's atoms. Against the RPA on its own structures, on Cu, Ru, Mo and TiN, r²SCAN+rVV10 bound molecules more strongly by 0.42 eV on average (44%, in 38 cases), and atoms and radicals by 0.45 eV (12%, in 17). rev-vdW-DF2 did so by 21% and 13%. In 70 random cases, two searches that were at least as thorough as this one differed by over 0.05 eV in five (by up to 1.2 eV, or about 50%), and in a sixth only one of them found a minimum with the molecule whole. So a lower structure is missed in a few per cent or more. In 25 cases, 1.3 to 2 times the area moved the energy by 0.02 eV on average (1%), and 0.19 at most. On ten metallic faces two more held layers moved CO's and O's energies by 0.06 eV on average (2%), and by 0.13 at most.", "notes": ["This thin slab shears by about 0.2 Å across its rows, which a thick one may not."], "outcome": "No start ended both whole and bound when DFT relaxed it, even one that began with no bond to the surface, so there is no value for the whole adsorbate. The rest is for the lowest product of those starts or of the same at other sites, which needn't be the lowest that there is.", "energy_of_that_product_eV": {"r²SCAN+rVV10": -3.0, "rev-vdW-DF2": -2.67, "vdW-DF2": -2.4, "RPBE": -2.09}, "agreement": "The 4 functionals agree on the sign. They span 0.91 eV, or 30% of r²SCAN+rVV10's value.", "in_r²SCAN+rVV10": {"geometry": {"about": "A bond here is a distance within 0.4 Å of the sum of two covalent radii, or 0.3 Å with H.", "binding": "It is split into Cl (bonded to the surface's Ir) and H (bonded to the surface's O). Within the adsorbate 1 Cl–H bond opened.", "bonds_to_the_surface": {"adsorbate Cl to surface Ir (which had 5 O among its neighbours)": {"ang": [2.29], "bond_index_ICOBI": [0.57]}, "adsorbate H to surface O (which had bonds to 2 Ir)": {"ang": [0.98], "bond_index_ICOBI": [0.73]}}, "hydrogen_bonds_ang": [{"surface O–H···Cl": 2.28}], "height_of_its_lowest_Cl_over_the_outermost_O_ang": 1.11, "largest_move_in_the_slab_but_for_H_ang": {"O": 0.14}, "shortest_distance_to_its_periodic_images_ang": 10.33}, "rVV10's_term_within_the_whole_eV": -0.2, "bader_charges_e": {"net_on_the_adsorbate's_atoms": 0.15, "at_its_closest_bonds_before_and_after": {"adsorbate Cl": [-0.29, -0.46], "surface Ir (which had 5 O among its neighbours)": [1.64, 1.71], "adsorbate H": [0.29, 0.61], "surface O (which had bonds to 2 Ir)": [-0.81, -1.06]}}, "dipole_of_the_free_adsorbate_debye": 1.12, "work_function_clean_and_covered_eV": [6.08, 6.19], "d_band_centre_of_the_clean_site_from_the_fermi_level_eV": {"Ir": -1.92}, "structure": {"about": "In Å, from the slab's nearest atom, with z along the outward normal.", "cell_ang": [[11.395, 0.0, 0.0], [-4.374, 10.522, 0.0], [0.0, 0.0, 26.0]], "adsorbate": ["Cl 1.67 2.51 1.02", "H 0.43 0.64 0.61"], "nearest_atoms_of_the_slab": ["O 0.00 0.00 0.00", "Ir 1.77 2.65 -1.27", "Ir 1.37 -0.87 -1.28", "Ir -1.33 0.93 -1.28", "O -0.23 2.53 -1.33", "O 2.43 0.76 -1.33", "O 3.76 2.79 -1.25", "O 1.13 4.54 -1.25", "O 0.02 0.03 -2.47", "O 2.67 -1.72 -0.11", "O -2.61 1.81 -0.11", "O 3.55 5.33 -0.11", "O 0.26 -2.48 -1.20", "O -2.39 -0.71 -1.20"]}}, "as_the_other_functionals_relaxed_it": {"rev-vdW-DF2": {"lattice_longer_by_percent": 0.6, "bond_from_its_Cl_to_Ir_ang": 2.31}, "vdW-DF2": {"lattice_longer_by_percent": 3.3, "bond_from_its_Cl_to_Ir_ang": 2.36}, "RPBE": {"lattice_longer_by_percent": 1.7, "bond_from_its_Cl_to_Ir_ang": 2.33}}, "orbital_levels_from_the_vacuum_eV": {"about": "An empty level within 1.2 eV of the vacuum is left out.", "r²SCAN+rVV10": {"free_adsorbate": {"highest_filled": -8.34}}}, "runs_below": "They are those on the slab with its adsorbate, and any that ran out of memory. The references' had like inputs, and are left out with their warnings. The first steps were stopped after six on purpose, which the DFT code can call a failure.", "run_times": ["relaxations with a learned potential, and not DFT (110 atoms): 25 s on one shared H100.", "search for poses with the learned potential PET-MAD-S 1.6.0 and D3 (110 atoms): 1,056 s on 16 vCPUs (AMD EPYC).", "r²SCAN+rVV10 first steps from several poses in the DFT code, 5 runs (110 atoms): 275 to 961 s each on 8 vCPUs (AMD EPYC).", "r²SCAN+rVV10 relaxation, 10 runs (110 atoms): 227 to 1,094 s each on 8 vCPUs (AMD EPYC, Intel Xeon).", "run in the DFT code that needed more memory, 2 runs: 406 to 503 s each on 8 vCPUs (AMD EPYC).", "r²SCAN+rVV10 single point (110 atoms): 482 s on 16 vCPUs (AMD EPYC).", "rev-vdW-DF2 relaxation (110 atoms): 208 s on 8 vCPUs (AMD EPYC).", "rev-vdW-DF2 single point (110 atoms): 193 s on 8 vCPUs (AMD EPYC).", "vdW-DF2 relaxation (110 atoms): 336 s on 8 vCPUs (AMD EPYC).", "vdW-DF2 single point (110 atoms): 112 s on 16 vCPUs (AMD EPYC).", "RPBE relaxation (110 atoms): 132 s on 8 vCPUs (AMD EPYC).", "RPBE single point (110 atoms): 113 s on 8 vCPUs (AMD EPYC)."]}